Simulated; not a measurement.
{"formula": "Al2GeSe", "space_group": "I-42d", "property": "Seebeck coefficient against doping and temperature", "of": {"carriers": "holes"}, "method": {"name": "Boltzmann equation at a constant relaxation time, on HSE06's bands with spin–orbit coupling, as our own script fitted them to its levels and r²SCAN's", "program": "The DFT code and BoltzTraP2 26.3.1"}, "notes": ["BoltzTraP2 interpolated the bands from 313 k-points that symmetry leaves distinct, and misses further points near the edges by about 2 meV.", "Each mass is that of one parabolic band with as many holes and the same conductivity or Seebeck coefficient.", "The values without an axis are for grains of all orientations side by side.", "While one sign of carrier conducts, the coefficient depends on how the relaxation time changes with energy, and not on its length. The second set of values has scattering in proportion to the density of states, which in doped crystals missed measurements by more, nearly always falling short, and sometimes had the wrong sign.", "The highest power factor is sought among the dopings of 10¹⁷ to 10²¹ per cm³ that give the coefficient the carriers' own sign, and leave the Fermi level within 0.5 eV of the gap.", "Doping only moves the Fermi level in the static crystal's bands, which is crude at 10²¹ per cm³. Phonon drag and polarons are left out, and whether the crystal can be so doped or so heated isn't calculated.", "The remaining notes are on the crystal's structure and ground state.", "The gap in r²SCAN is typically 20 to 30% too narrow, by our tests."], "caution": "Some of these results are doubtful; see the notes after them.", "values": {"net_doping_per_cm3": [1e+18, 1e+19, 1e+20, 1e+21], "seebeck_coefficient_microvolt_per_K": {"300 K": [621, 423, 234, 78], "600 K": [711, 513, 317, 135], "900 K": [758, 560, 362, 172]}, "seebeck_coefficient_with_scattering_by_density_of_states_microvolt_per_K": {"300 K": [530, 335, 162, 44], "600 K": [646, 448, 255, 88], "900 K": [703, 505, 308, 126]}, "seebeck_coefficient_by_axis_microvolt_per_K": {"a": {"300 K": [616, 419, 229, 70], "600 K": [702, 504, 307, 125], "900 K": [749, 550, 353, 163]}, "c": {"300 K": [633, 436, 248, 96], "600 K": [734, 535, 339, 155], "900 K": [779, 580, 383, 190]}}, "conductivity_over_relaxation_time_1e18_per_ohm_m_s": {"300 K": [0.046, 0.46, 4.4, 37], "600 K": [0.038, 0.38, 3.7, 32], "900 K": [0.032, 0.32, 3.1, 28]}, "conductivity_over_relaxation_time_by_axis_1e18_per_ohm_m_s": {"a": {"300 K": [0.051, 0.51, 5.0, 39], "600 K": [0.04, 0.4, 3.9, 33], "900 K": [0.032, 0.32, 3.2, 27]}, "c": {"300 K": [0.034, 0.34, 3.4, 34], "600 K": [0.033, 0.33, 3.3, 32], "900 K": [0.03, 0.3, 3.0, 29]}}, "undoped_seebeck_coefficient_microvolt_per_K": {"900 K": -337}, "undoped_seebeck_coefficient_with_scattering_by_density_of_states_microvolt_per_K": {"900 K": -927}, "undoped_seebeck_coefficient_by_axis_microvolt_per_K": {"a": {"900 K": -337}, "c": {"900 K": -338}}, "undoped_conductivity_over_relaxation_time_1e18_per_ohm_m_s": {"900 K": 0.0002}, "undoped_conductivity_over_relaxation_time_by_axis_1e18_per_ohm_m_s": {"a": {"900 K": 0.0002}, "c": {"900 K": 0.00019}}, "undoped_carriers_of_each_sign_per_cm3": {"900 K": 2100000000000000.0}, "fermi_level_below_the_valence_band_top_eV": {"300 K": [-0.11, -0.05, 0.01, 0.12], "600 K": [-0.3, -0.18, -0.05, 0.1], "900 K": [-0.5, -0.32, -0.14, 0.06]}, "conductivity_mass_in_electron_masses": {"300 K": [0.62, 0.62, 0.63, 0.76], "600 K": [0.74, 0.75, 0.76, 0.87], "900 K": [0.89, 0.89, 0.9, 1.0]}, "seebeck_mass_in_electron_masses": {"300 K": [2.7, 2.7, 2.8, 2.7], "600 K": [2.7, 2.7, 2.7, 2.6], "900 K": [2.6, 2.6, 2.6, 2.5]}, "highest_power_factor_over_relaxation_time_1e10_W_per_m_K2_s": {"300 K": 30, "600 K": 61, "900 K": 83}, "doping_at_that_power_factor_per_cm3": {"300 K": 3e+20, "600 K": 7e+20, "900 K": 1e+21}, "seebeck_coefficient_at_that_power_factor_microvolt_per_K": {"300 K": 149, "600 K": 165, "900 K": 175}, "gap_of_these_bands_eV": 1.8}, "structure": {"cell": {"a": 5.723, "c": 11.576}, "sites": [["Al", "8d", 0.2317, 0.25, 0.125], ["Ge", "4a", 0, 0, 0], ["Se", "4b", 0, 0, 0.5]], "relaxed_in": "r²SCAN", "starting_structure": "a calculated one from the Alexandria database"}, "ground_state": {"method": "r²SCAN", "program": "dft", "energy_above_hull_meV_per_atom": 13, "magnetic_order": "none"}, "notes_on_the_results": {"notes": ["The bands are r²SCAN's, corrected by a fit to HSE06's own levels at 47 k-points. Near the edges the fit misses a point that is left out of it by about 1 meV, on average.", "The bands have a gap of 1.80 eV, against a gap of 1.53 eV in r²SCAN with spin–orbit coupling.", "Within 0.3 eV of their top, the valence bands have maxima at a point near k = (0.31, 0.31, 0) (4 valleys, with one spin), at a point near k = (0.31, 0.31, 0) (4 valleys, with one spin, 0.02 eV lower), at Γ (one valley, 0.02 eV lower), at Γ (one valley, 0.05 eV lower) and further off at other points. Here k is in the reciprocal axes of the conventional cell. Valleys with a barrier of under 15 meV between them count as one. Where the coupling parts the spins, a valley that is named for a point may lie beside it.", "The undoped values hang on the gap, and the coefficient above all on the assumption that electrons and holes have the same relaxation time. At 900 K they hold only for a perfect crystal, since a real one's defects can outnumber so few carriers. At 900 K the coefficient can be tens of μV/K off, since the sums count no state over 18 kT from the Fermi level. At 300 and 600 K the gap is too wide for the sums to give them."], "on_the_method": {"known_error": "In our only tests with gaps over 1 eV in r²SCAN, on three oxides and TiCoSb, whose gaps reach 2.2 eV, it fell short of all 14 measured coefficients, typically by a third."}}, "run_times": {"this_property": ["r²SCAN+SOC single point with band energies, 5 runs (8 atoms, 75 k-points): from 10 s (bands at 16 k-points) to 45 s (bands at 172 k-points) on 16 vCPUs (AMD EPYC), summing to 1.9 min.", "r²SCAN+SOC single point with band energies (8 atoms, 75 k-points, bands at 8 k-points): 22 s on 4 vCPUs (AMD EPYC).", "Gaussian-process model of a hybrid's correction to the bands, 3 runs: 1 to 2 s each on 4 vCPUs (AMD EPYC), summing to 5 s.", "HSE06+SOC single point with band energies, 2 runs (8 atoms, 32 k-points, light settings): 2.1 min (bands at 17 k-points) and 3.0 min (bands at 22 k-points) on 16 vCPUs (AMD EPYC).", "BoltzTraP2, band interpolation and Boltzmann transport (8 atoms, 18 bands, 313 irreducible k-points): 10 s on 4 vCPUs (AMD EPYC).", "BoltzTraP2, band interpolation and search for valleys (8 atoms, 18 bands, 313 irreducible k-points): 8 s on 4 vCPUs (AMD EPYC).", "Together these used 1.9 vCPU-hours."]}}